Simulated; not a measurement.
{"formula": "MgPd5Zn4", "space_group": "P4/mmm", "property": "orbital make-up of the electronic states", "method": {"name": "r²SCAN, with Löwdin's projections of the states", "program": "our DFT code", "known_error": "In our tests on 61 crystals, our DFT code and VASP agreed within 0.05 eV on a centre and 1 point on a share nine times in ten, but another choice of orbitals often changes a share by 10 to 60% of itself, and typically moves a centre by 0.1 eV, or by 0.3 for an early metal's d and 0.7 for a metal's p."}, "notes": ["Our DFT code projects the states on free atoms' orbitals, made orthogonal by Löwdin's method, and our own script averages over energy, so counts and shares are approximate.", "A shell's centre is the mean energy of the middle 80% of its filled states, over all its element's atoms, and its marks are the means around their 10% and 90% points. Its count includes its share of the bonds, so a formally empty shell has one too.", "In our tests against measurement (in arXiv:1505.05245 and arXiv:2007.11150), r²SCAN put the d states of Zn and Cd 1.6 to 3.2 eV too high.", "Energies are from the Fermi level, and states are counted down to −12 eV, or −17 for Zn 3d. A shell may have gaps between its marks, so its centre is a mean and needn't be a level. Weight in a distant band can pull a mark far out, and the centre too.", "Densities of states are of both spins, and are converged to about 5%, except beside narrow peaks and in dips. Those at the Fermi level are averaged over about 0.1 eV, so beside a steep edge they take in its tail."], "caution": "Some of these results are doubtful; see the notes after them.", "structure": {"cell": {"a": 2.923, "c": 16.694}, "sites": [["Mg", "1a", 0, 0, 0], ["Pd", "1d", 0.5, 0.5, 0.5], ["Pd", "2h", 0.5, 0.5, 0.1091], ["Pd", "2h", 0.5, 0.5, 0.304], ["Zn", "2g", 0, 0, 0.2054], ["Zn", "2g", 0, 0, 0.402]], "relaxed_in": "r²SCAN", "starting_structure": "a calculated one from the Alexandria database"}, "values": {"filled_shells": {"Pd 4d": {"electrons_per_atom": 9.6, "centre_eV": -3.36, "lower_mark_eV": -5.4, "upper_mark_eV": -2.1}, "Zn 3d": {"electrons_per_atom": 10.0, "centre_eV": -7.52, "lower_mark_eV": -7.9, "upper_mark_eV": -6.7}}, "states_at_the_fermi_level_per_eV_per_atom": 0.23, "mean_states_per_eV_per_atom_in_ranges_from_the_fermi_level": {"−1.5 to 0 eV": 0.25, "−0.3 to 0 eV": 0.22, "0 to 0.3 eV": 0.27, "0 to 1.5 eV": 0.3}, "shares_at_the_fermi_level_percent": {"Pd 4d": 25, "Zn 3d": 1, "the rest": 74}, "states_at_the_fermi_level_per_eV_per_atom_of_its_element": {"Pd 4d": 0.11, "Zn 3d": 0.006}}, "ground_state": {"method": "r²SCAN", "program": "our DFT code", "energy_above_hull_meV_per_atom": 7, "magnetic_order": "none"}, "notes_on_the_results": {"notes": ["Within 1.5 eV of the Fermi level the density of states, per eV and atom and averaged over about 0.1 eV, is highest (0.37) at +0.50 eV. Within 1.5 eV of the Fermi level it is lowest (0.21) at −0.30 eV.", "The rest of the states lies in shells that aren't named, such as most elements' outer s, or in no orbital, as between the atoms. At the Fermi level it is so large that the named shells are a poor description. Most metals' empty p shells aren't projected on, so their neighbours' counts and shares take in part of that weight.", "The remaining notes are on the crystal's structure and ground state.", "The crystal's relaxation moved far from the starting structure."]}, "run_times": {"this_property": ["Our DFT code, r²SCAN single point with density of states (10 atoms, 432 k-points, 1,936-point k-mesh for the density of states): 19 s on 16 vCPUs (AMD EPYC)."]}}